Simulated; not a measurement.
{"formula": "Rb2AgAsS4", "space_group": "P-1", "property": "Seebeck coefficient against doping and temperature", "of": {"carriers": "holes"}, "method": {"name": "Boltzmann equation at a constant relaxation time, on r²SCAN's bands with spin–orbit coupling and without rVV10", "program": "The DFT code and BoltzTraP2 26.3.1", "known_error": "In our only tests with gaps over 1 eV in r²SCAN, on three oxides and TiCoSb, whose gaps reach 2.2 eV, it fell short of all 14 measured coefficients, typically by a third. Our checks add no k-points between the lines that a note describes, so a value can occasionally be off by several times what they show, above all where many bands cross near an edge, as in a supercell."}, "notes": ["Each mass is that of one parabolic band with as many holes and the same conductivity or Seebeck coefficient.", "The values without an axis are for grains of all orientations side by side. In so low a symmetry the axes are the conductivity's principal ones, which are found anew at each doping and temperature.", "While one sign of carrier conducts, the coefficient depends on how the relaxation time changes with energy, and not on its length. The second set of values has scattering in proportion to the density of states, which in doped crystals missed measurements by more, nearly always falling short, and sometimes had the wrong sign.", "Doping only moves the Fermi level in the static crystal's bands, which is crude at 10²¹ per cm³. Phonon drag and polarons are left out, and whether the crystal can be so doped or so heated isn't calculated.", "The remaining notes are on the crystal's structure and ground state.", "r²SCAN+rVV10 puts Cu's and Ag's filled d levels too high, so such a compound's gap is typically 0.6 to 1.1 eV too narrow, and can close."], "caution": "Some of these results are doubtful; see the notes after them.", "structure": {"cell": {"a": 6.708, "b": 6.953, "c": 10.945, "alpha": 94.98, "beta": 108.74, "gamma": 111.09}, "sites": [["Rb", "2i", 0.0578, 0.0174, 0.306], ["Rb", "2i", 0.3472, 0.7324, 0.1023], ["Ag", "2i", 0.3017, 0.5985, 0.4159], ["As", "2i", 0.3629, 0.6442, 0.7357], ["S", "2i", 0.055, 0.5637, 0.785], ["S", "2i", 0.3295, 0.224, 0.086], ["S", "2i", 0.3311, 0.3549, 0.6188], ["S", "2i", 0.3759, 0.877, 0.614]], "relaxed_in": "r²SCAN+rVV10", "starting_structure": "a calculated one from the Open Quantum Materials Database"}, "values": {"net_doping_per_cm3": [1e+18, 1e+19, 1e+20, 1e+21], "seebeck_coefficient_microvolt_per_K": {"300 K": [666, 468, 274, 100], "600 K": [751, 553, 355, 165], "900 K": [791, 593, 395, 199]}, "seebeck_coefficient_with_scattering_by_density_of_states_microvolt_per_K": {"300 K": [592, 394, 202, 44], "600 K": [698, 500, 304, 124], "900 K": [758, 560, 363, 175]}, "seebeck_coefficient_by_axis_microvolt_per_K": {"best conducting": {"300 K": [662, 464, 269, 94], "600 K": [746, 548, 350, 161], "900 K": [788, 590, 392, 198]}, "second": {"300 K": [679, 481, 286, 111], "600 K": [761, 563, 365, 173], "900 K": [797, 599, 400, 203]}, "third": {"300 K": [649, 451, 260, 106], "600 K": [744, 546, 348, 159], "900 K": [786, 588, 390, 194]}}, "conductivity_over_relaxation_time_1e18_per_ohm_m_s": {"300 K": [0.011, 0.11, 1.0, 7.3], "600 K": [0.0062, 0.062, 0.61, 5.1], "900 K": [0.0045, 0.045, 0.44, 4.0]}, "conductivity_over_relaxation_time_by_axis_1e18_per_ohm_m_s": {"best conducting": {"300 K": [0.02, 0.2, 1.9, 13], "600 K": [0.011, 0.11, 1.1, 9.0], "900 K": [0.008, 0.079, 0.78, 7.0]}, "second": {"300 K": [0.0097, 0.097, 0.94, 7.2], "600 K": [0.0062, 0.062, 0.61, 5.3], "900 K": [0.0046, 0.046, 0.46, 4.2]}, "third": {"300 K": [0.0024, 0.024, 0.22, 1.5], "600 K": [0.0013, 0.013, 0.13, 1.0], "900 K": [0.00092, 0.0092, 0.09, 0.8]}}, "undoped_seebeck_coefficient_microvolt_per_K": {"900 K": -775}, "undoped_seebeck_coefficient_with_scattering_by_density_of_states_microvolt_per_K": {"900 K": -1028}, "undoped_seebeck_coefficient_by_axis_microvolt_per_K": {"best conducting": {"900 K": -863}, "second": {"900 K": -462}, "third": {"900 K": -802}}, "undoped_conductivity_over_relaxation_time_1e18_per_ohm_m_s": {"900 K": 6.4e-05}, "undoped_conductivity_over_relaxation_time_by_axis_1e18_per_ohm_m_s": {"best conducting": {"900 K": 0.00014}, "second": {"900 K": 3.9e-05}, "third": {"900 K": 1.8e-05}}, "undoped_carriers_of_each_sign_per_cm3": {"900 K": 2300000000000000.0}, "fermi_level_below_the_valence_band_top_eV": {"300 K": [-0.14, -0.08, -0.02, 0.06], "600 K": [-0.35, -0.23, -0.11, 0.03], "900 K": [-0.57, -0.4, -0.22, -0.02]}, "conductivity_mass_in_electron_masses": {"300 K": [2.6, 2.6, 2.8, 3.9], "600 K": [4.5, 4.5, 4.6, 5.5], "900 K": [6.3, 6.3, 6.3, 7.1]}, "seebeck_mass_in_electron_masses": {"300 K": [3.8, 3.8, 3.8, 3.6], "600 K": [3.7, 3.7, 3.7, 3.5], "900 K": [3.3, 3.3, 3.3, 3.2]}, "highest_power_factor_over_relaxation_time_1e10_W_per_m_K2_s": {"300 K": 9.8, "600 K": 14, "900 K": 16}, "doping_at_that_power_factor_per_cm3": {"300 K": 3e+20, "600 K": 8e+20, "900 K": 1e+21}, "seebeck_coefficient_at_that_power_factor_microvolt_per_K": {"300 K": 176, "600 K": 186, "900 K": 199}, "gap_of_these_bands_eV": 1.9}, "ground_state": {"method": "r²SCAN+rVV10", "program": "dft", "energy_above_hull_meV_per_atom": 0, "magnetic_order": "none"}, "notes_on_the_results": {"notes": ["The bands have a gap of 1.90 eV, against a gap of 1.90 eV without spin–orbit coupling.", "Within 0.3 eV of their top, the valence bands have maxima at the zone-boundary point k = (0, 0, 0.5) (one valley), at the zone-boundary point k = (0.5, 0, −0.5) (one valley, 0.01 eV lower), at a point near k = (0.25, 0.03, 0.19) (2 valleys, 0.11 eV lower) and at the zone-boundary point k = (0, 0.5, 0) (one valley, 0.18 eV lower). Here k is in the reciprocal axes of the conventional cell. Valleys with a barrier of under 15 meV between them count as one. Where two bands cross, the interpolation can make the crossing look like a valley.", "The sums count the calculated bands' states within 1.2 eV of the band edges, with BoltzTraP2's limit on the Fermi function's argument (fd._FD_XMAX) set to 60. For the second set, our script finds the mean squared velocity at each energy in bins of 0.005 meV, on up to eight randomly shifted k-meshes.", "BoltzTraP2 interpolated the bands from 561 k-points that symmetry leaves distinct, and misses further points near the edges by about 1 meV. The crystal's lattice planes lie up to 10.1 Å apart, so each k-point near a band edge was put on a line of 12 across the zone, at right angles to those planes. As a check, the sums were repeated with lines of half as many, and with a Fourier series that is smoother from one line to the next, each time with other random shifts. That changes the given tables of Seebeck coefficients and conductivities by 3% or less, with a coefficient's size taken as at least 86 μV/K and at most 500.", "The undoped values hang on the gap, and the coefficient above all on the assumption that electrons and holes have the same relaxation time. At 900 K they hold only for a perfect crystal, since a real one's defects can outnumber so few carriers. At 300 and 600 K so few carriers cross the gap that they aren't given.", "The highest power factor is sought among the dopings of 10¹⁷ to 10²¹ per cm³ that give the coefficient the carriers' own sign, and leave the Fermi level within 0.5 eV of the gap. At 900 K it is still rising at one of those limits."]}, "run_times": {"this_property": ["r²SCAN single point (16 atoms, 24 k-points): 17 s on 4 vCPUs (AMD EPYC).", "r²SCAN single point (16 atoms, 90 k-points): 14 s on 16 vCPUs (AMD EPYC).", "r²SCAN single point with band energies, 2 runs (16 atoms, 24 k-points): 9 s (bands at 21 k-points) and 17 s (bands at 105 k-points) on 16 vCPUs (AMD EPYC).", "r²SCAN+SOC single point with band energies, 3 runs (16 atoms, 24 k-points): from 36 s (bands at 43 k-points) to 98 s (bands at 173 k-points) on 16 vCPUs (AMD EPYC), summing to 2.9 min.", "r²SCAN+SOC single point with band energies, 2 runs (16 atoms, 24 k-points): 1.8 min (bands at 167 k-points) and 2.7 min (bands at 166 k-points) on 16 vCPUs (Intel Xeon).", "BoltzTraP2, band interpolation and Boltzmann transport, 3 runs (16 atoms, 12 bands): from 19 s to 23 s (both of those: 561 irreducible k-points) on 4 vCPUs (AMD EPYC), summing to 64 s.", "BoltzTraP2, band interpolation and search for valleys (16 atoms, 12 bands, 234 irreducible k-points): 3 s on 4 vCPUs (Intel Xeon).", "Together these used 2.2 vCPU-hours."]}}